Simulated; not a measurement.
{"material": "amorphous SiO₂/largely crystalline HfO₂ with an oxide layer of 75% Tc and 25% Ba", "family": "dipole layers between amorphous silica and largely crystalline hafnia", "design": {"dopant": "Tc", "codopant": "Ba", "share": 25}, "added_cations_1e14_per_cm2": {"Ba": 1.81, "Tc": 5.44}, "method": "Learned potentials made this structure. NEP89 quenched the two films, and PET-MAD relaxed them, and then, with every mass set to 25 u, melted the middle of the stack at 5000 K, held it at 3200 K for 4.5 ps, cooled it to 1400 K in 9 ps and then to 100 K, and relaxed it. r²SCAN at 500 eV (PAW, Γ point, dipole correction) then relaxed it for up to 12 steps, towards 0.12 eV/Å. Atoms tagged 0 stayed where the potentials put them, and those tagged 2 moved as one body. The undoped stacks' and crystalline oxides' values were calculated beforehand in the DFT code, with the same PAW files. A threshold shift is the vacuum step of a blank, which is the same stack with a layer of HfO₂, less this stack's. In trials with Tc alone, no chain of bonds joined the silica to the hafnia in 8 of 11 cells. The shift of such a cell is that of two separate faces with the oxide between them, and not of a bonded gate stack.", "check_against_measurements": "This method missed its check: for six elements, differences between mean shifts were 0.32 V off, where 0.25 was allowed and predicting no change gives 0.44. That supports a large change's direction, and not its size. The other quantities are unchecked. No measured shift was compared for Ba. No measured shift was compared for Tc.", "limits": "There is no silicon channel, gate metal or fixed charge, and the layer was put at the interface by hand. The potentials have no explicit long-range electrostatics. PET-MAD's energies favour large dipoles more than r²SCAN's do, so it probably exaggerates differences between layers. The slab's free faces can set its gap. The melt's height is fixed by an assumed volume for each oxide, which the added thickness mostly repeats.", "note": "This is one small glass. Its step scatters from glass to glass by 0.6 to 1.2 V, depending on the layer, so only the mean of many is a prediction. A state's shares are as the DFT code divides it among the atoms, and another division would give other shares.", "zero_of_the_shifts": "The blank only adds HfO₂ to HfO₂, which should shift nothing, yet its vacuum step lies 0.26 ± 0.05 V from that of the stack with no layer, for an unknown cause. So the zero of these shifts is unsure by about that much, and those from the blank were mostly more negative than the measured ones.", "left_out_of_the_mean_because": "the gap was under 0.2 eV", "r2SCAN": {"vacuum_step_hafnia_less_silica_eV": -1.763, "slab_gap_eV": 0.018, "highest_filled_state_shares": {"O": 0.39, "Si": 0.03, "Hf": 0.0, "Ba": 0.0, "Tc": 0.58}, "lowest_empty_state_shares": {"O": 0.45, "Si": 0.0, "Hf": 0.03, "Ba": 0.0, "Tc": 0.52}, "threshold_shift_V": 0.179, "largest_force_left_eV_per_angstrom": 0.262, "dopants": {"Ba": {"effective_coordination_number": 5.55, "oxygen_bond_angstrom": 2.713, "share_of_its_oxygens_on_Si": 0.82, "share_of_its_oxygens_on_Hf": 0.0}, "Tc": {"effective_coordination_number": 3.99, "oxygen_bond_angstrom": 1.741, "share_of_its_oxygens_on_Si": 0.19, "share_of_its_oxygens_on_Hf": 0.38}}, "Si_O_Si_bridges": 44, "oxygens_on_one_Si": 9, "O_O_bonds": 1}, "structure_from_the_learned_potentials": {"cell_angstrom": [10.5, 10.5, 32.0], "elements": "O O Si O O O O Si O O O Si O O O Si O Si Si O O O O O O O Si O Si Si O O O Si O O Si O Si O Si O O O O Si O O Si O Si O O O O Si O O Si O O Si Si O O Si Si O Si Si O O O Hf O Hf O Hf Hf Hf Hf Hf O O O O O Hf O O O O O O O Hf O Hf O Hf O Hf O O Hf O Hf O Hf O O O Hf O O O O Hf O O O O O Hf O Hf Hf O O O Hf O Hf O O O O Hf O Hf O O O O O O O Ba O Tc O O Tc O O O Tc O O O O O O O Ba O O Tc Tc O O O O O Tc", "tags": "0111011001111001111101001101100101010000011001100000110001111011000011011112221212222212111212112221222111221211112221221212112112111111222221211111111111111111111111111111111", "positions_angstrom": [[8.967, 6.445, 8.384], [3.542, 3.201, 19.106], [1.347, 3.291, 12.018], [5.067, 6.754, 9.956], [9.405, 0.626, 8.27], [8.11, 2.733, 12.036], [9.152, 4.686, 10.4], [9.169, 3.607, 6.515], [5.308, 5.463, 5.556], [4.795, 2.781, 13.629], [8.14, 5.462, 12.52], [7.718, 6.996, 12.073], [1.386, 9.748, 12.336], [7.286, 8.563, 8.148], [1.901, 3.538, 7.797], [1.618, 8.96, 15.214], [0.734, 0.412, 10.199], [2.011, 4.303, 9.193], [9.762, 10.465, 9.679], [2.726, 9.376, 9.798], [4.008, 9.13, 7.637], [3.553, 4.773, 9.369], [6.119, 5.39, 7.989], [0.86, 5.498, 9.057], [3.358, 0.629, 11.431], [2.62, 7.792, 14.91], [3.455, 10.267, 8.632], [8.685, 0.522, 10.728], [2.05, 10.291, 10.947], [6.698, 5.622, 6.437], [3.082, 10.198, 5.475], [1.401, 1.854, 12.743], [2.336, 0.606, 7.808], [1.086, 0.45, 13.464], [7.866, 4.524, 6.09], [7.452, 1.676, 22.648], [9.377, 0.523, 6.643], [7.292, 7.122, 6.081], [1.704, 3.716, 6.194], [3.676, 7.601, 5.341], [1.979, 0.696, 6.213], [7.719, 0.09, 13.052], [6.16, 7.297, 12.398], [3.804, 6.419, 7.521], [4.608, 0.813, 9.155], [4.233, 3.791, 12.461], [6.142, 1.02, 11.282], [8.884, 2.026, 6.191], [8.414, 7.812, 9.058], [9.402, 3.874, 8.1], [4.685, 5.792, 8.712], [0.396, 0.261, 6.066], [1.488, 3.315, 10.39], [2.594, 4.181, 12.536], [2.661, 4.949, 5.631], [9.754, 5.168, 9.005], [0.123, 4.007, 5.833], [10.444, 4.015, 12.46], [7.665, 1.146, 11.811], [5.109, 5.066, 11.993], [7.867, 7.301, 10.496], [7.172, 8.71, 6.514], [8.898, 4.153, 11.893], [4.374, 2.887, 11.062], [8.358, 9.813, 6.145], [4.127, 9.036, 6.02], [3.829, 6.07, 5.938], [2.122, 2.226, 5.638], [4.857, 6.621, 11.578], [4.658, 1.349, 10.734], [5.762, 9.239, 5.848], [9.626, 8.848, 9.445], [7.339, 1.794, 19.204], [3.782, 8.518, 21.345], [1.961, 0.001, 14.752], [3.831, 9.397, 25.124], [0.33, 5.516, 26.604], [2.078, 1.56, 26.228], [3.767, 3.216, 21.266], [7.327, 4.153, 25.134], [5.545, 5.901, 22.567], [2.08, 6.813, 26.232], [9.069, 5.563, 24.652], [7.331, 7.961, 26.659], [9.067, 0.312, 24.641], [0.329, 7.959, 26.655], [3.801, 9.711, 23.003], [0.329, 4.15, 25.13], [0.341, 1.692, 22.82], [7.304, 9.67, 22.913], [2.102, 1.991, 21.007], [5.582, 8.283, 24.843], [0.398, 8.146, 19.202], [2.078, 5.562, 24.649], [4.458, 4.077, 14.322], [0.481, 8.524, 21.3], [7.326, 2.708, 26.657], [7.328, 9.399, 25.124], [9.076, 3.037, 24.84], [8.979, 5.62, 22.575], [9.078, 8.283, 24.84], [0.328, 9.398, 25.126], [7.323, 0.266, 26.598], [9.266, 1.813, 20.916], [7.172, 8.641, 21.065], [0.365, 9.662, 22.995], [9.075, 1.562, 26.226], [5.577, 3.036, 24.843], [2.112, 0.643, 22.566], [5.58, 5.565, 24.651], [9.131, 4.378, 21.03], [5.349, 6.193, 18.019], [0.381, 3.138, 21.314], [3.529, 7.168, 12.199], [3.83, 0.263, 26.597], [2.08, 3.033, 24.838], [0.329, 2.706, 26.65], [9.135, 0.48, 22.506], [5.576, 0.313, 24.639], [3.829, 7.958, 26.655], [7.207, 4.425, 22.864], [2.079, 8.283, 24.84], [7.432, 6.959, 22.326], [5.58, 6.812, 26.237], [5.593, 2.302, 21.125], [5.596, 0.734, 22.557], [5.577, 1.559, 26.227], [3.328, 8.481, 18.959], [3.882, 4.484, 22.964], [0.321, 0.265, 26.597], [7.572, 2.942, 21.0], [0.076, 6.899, 22.393], [2.06, 5.845, 22.515], [7.419, 6.219, 15.515], [2.152, 7.262, 21.026], [4.902, 0.556, 18.474], [7.326, 5.516, 26.614], [9.078, 6.813, 26.236], [3.826, 2.705, 26.657], [3.829, 4.15, 25.131], [2.076, 0.31, 24.644], [6.978, 0.585, 16.738], [3.829, 5.515, 26.606], [0.159, 8.635, 14.528], [7.172, 9.456, 19.046], [10.153, 5.775, 14.816], [2.042, 4.497, 21.111], [1.169, 6.777, 12.837], [2.034, 6.417, 17.692], [1.847, 7.982, 18.246], [8.15, 9.289, 15.471], [7.006, 4.365, 19.336], [6.578, 0.473, 18.358], [10.017, 0.541, 13.868], [5.482, 9.845, 21.078], [2.041, 3.241, 16.756], [8.9, 5.397, 15.942], [3.825, 1.762, 22.801], [8.644, 3.725, 15.951], [0.61, 3.241, 19.14], [8.728, 7.994, 12.88], [0.317, 4.432, 23.014], [1.983, 0.967, 18.238], [5.46, 7.325, 20.758], [4.827, 6.396, 14.94], [7.578, 6.922, 19.61], [9.395, 5.898, 17.484], [2.049, 2.646, 18.323], [8.929, 9.492, 14.052], [5.127, 4.952, 20.798], [3.877, 7.045, 22.798], [9.118, 9.391, 21.069], [2.1, 9.771, 21.058], [1.453, 9.057, 16.875], [6.173, 5.886, 19.449]]}, "structure_after_r2SCAN": {"cell_angstrom": [10.5, 10.5, 32.0], "elements": "O O Si O O O O Si O O O Si O O O Si O Si Si O O O O O O O Si O Si Si O O O Si O O Si O Si O Si O O O O Si O O Si O Si O O O O Si O O Si O O Si Si O O Si Si O Si Si O O O Hf O Hf O Hf Hf Hf Hf Hf O O O O O Hf O O O O O O O Hf O Hf O Hf O Hf O O Hf O Hf O Hf O O O Hf O O O O Hf O O O O O Hf O Hf Hf O O O Hf O Hf O O O O Hf O Hf O O O O O O O Ba O Tc O O Tc O O O Tc O O O O O O O Ba O O Tc Tc O O O O O Tc", "tags": "0111011001111001111101001101100101010000011001100000110001111011000011011112221212222212111212112221222111221211112221221212112112111111222221211111111111111111111111111111111", "positions_angstrom": [[8.967, 6.445, 8.384], [2.498, 3.837, 19.468], [1.366, 3.343, 12.011], [4.983, 6.845, 9.92], [9.405, 0.626, 8.27], [8.119, 2.798, 12.046], [9.146, 4.71, 10.401], [9.169, 3.607, 6.515], [5.308, 5.463, 5.556], [4.835, 3.068, 13.732], [8.213, 5.542, 12.551], [7.743, 7.063, 12.092], [1.436, 9.753, 12.386], [7.286, 8.563, 8.148], [1.901, 3.538, 7.797], [1.419, 9.138, 15.382], [0.742, 0.382, 10.234], [2.013, 4.31, 9.188], [9.765, 10.476, 9.688], [2.721, 9.361, 9.786], [4.008, 9.13, 7.637], [3.563, 4.759, 9.355], [6.119, 5.39, 7.989], [0.86, 5.498, 9.057], [3.411, 0.546, 11.446], [2.458, 7.978, 15.19], [3.455, 10.267, 8.632], [8.71, 0.568, 10.744], [2.072, 10.258, 10.964], [6.698, 5.622, 6.437], [3.082, 10.198, 5.475], [1.464, 1.898, 12.723], [2.336, 0.606, 7.808], [1.066, 0.506, 13.428], [7.866, 4.524, 6.09], [6.443, 2.375, 22.937], [9.377, 0.523, 6.643], [7.292, 7.122, 6.081], [1.704, 3.716, 6.194], [3.676, 7.601, 5.341], [1.979, 0.696, 6.213], [7.598, 0.18, 13.044], [6.165, 7.305, 12.387], [3.804, 6.419, 7.521], [4.608, 0.813, 9.155], [4.228, 3.92, 12.462], [6.172, 1.135, 11.194], [8.884, 2.026, 6.191], [8.414, 7.812, 9.058], [9.402, 3.874, 8.1], [4.685, 5.792, 8.712], [0.396, 0.261, 6.066], [1.486, 3.329, 10.387], [2.573, 4.284, 12.524], [2.661, 4.949, 5.631], [9.754, 5.168, 9.005], [0.123, 4.007, 5.833], [10.459, 4.055, 12.475], [7.668, 1.218, 11.792], [5.115, 5.072, 11.746], [7.878, 7.319, 10.506], [7.172, 8.71, 6.514], [8.914, 4.21, 11.905], [4.262, 2.855, 11.164], [8.358, 9.813, 6.145], [4.127, 9.036, 6.02], [3.829, 6.07, 5.938], [2.122, 2.226, 5.638], [4.86, 6.655, 11.551], [4.644, 1.367, 10.738], [5.762, 9.239, 5.848], [9.614, 8.861, 9.452], [6.358, 2.361, 19.448], [2.77, 9.209, 21.728], [1.812, 0.128, 14.821], [2.792, 10.122, 25.489], [-0.709, 6.24, 26.969], [1.04, 2.285, 26.592], [2.758, 3.896, 21.626], [6.288, 4.878, 25.499], [4.517, 6.574, 22.939], [1.041, 7.537, 26.597], [8.031, 6.288, 25.017], [6.293, 8.685, 27.024], [8.028, 1.037, 25.006], [-0.71, 8.683, 27.02], [2.776, 10.422, 23.377], [-0.71, 4.874, 25.494], [-0.702, 2.392, 23.192], [6.297, 10.381, 23.288], [1.076, 2.677, 21.387], [4.543, 9.007, 25.208], [-0.367, 9.028, 19.422], [1.039, 6.287, 25.014], [4.484, 4.482, 14.179], [-0.542, 9.226, 21.592], [6.288, 3.432, 27.022], [6.29, 10.124, 25.489], [8.037, 3.761, 25.205], [7.923, 6.298, 22.936], [8.039, 9.007, 25.205], [-0.711, 10.122, 25.49], [6.285, 0.99, 26.963], [8.279, 2.435, 21.218], [6.167, 9.284, 21.464], [-0.657, 10.34, 23.329], [8.036, 2.287, 26.591], [4.538, 3.761, 25.208], [1.088, 1.337, 22.93], [4.542, 6.289, 25.015], [8.069, 4.994, 21.429], [4.537, 6.941, 18.354], [-0.654, 3.816, 21.678], [3.593, 7.187, 12.334], [2.792, 0.988, 26.962], [1.042, 3.758, 25.202], [-0.71, 3.431, 27.014], [8.109, 1.162, 22.847], [4.537, 1.038, 25.004], [2.791, 8.682, 27.019], [6.161, 5.158, 23.297], [1.04, 9.008, 25.205], [6.386, 7.672, 22.782], [4.542, 7.536, 26.602], [4.568, 2.944, 21.43], [4.586, 1.428, 22.903], [4.538, 2.283, 26.592], [2.496, 9.256, 19.446], [2.842, 5.176, 23.328], [-0.718, 0.99, 26.962], [6.564, 3.54, 21.2], [-0.99, 7.586, 22.656], [1.012, 6.538, 22.859], [7.348, 6.625, 15.538], [1.13, 7.955, 21.378], [3.992, 1.11, 18.569], [6.287, 6.241, 26.979], [8.039, 7.538, 26.601], [2.787, 3.43, 27.021], [2.79, 4.874, 25.496], [1.037, 1.035, 25.009], [6.208, 0.963, 17.006], [2.79, 6.24, 26.971], [-0.002, 8.742, 14.671], [6.14, 10.018, 19.406], [10.058, 5.884, 15.046], [1.015, 5.179, 21.476], [1.168, 6.772, 13.103], [1.362, 7.003, 18.419], [1.124, 8.631, 18.618], [8.028, 9.623, 15.506], [6.008, 5.0, 19.67], [5.666, 0.998, 18.585], [9.962, 0.604, 13.66], [4.481, 10.501, 21.461], [1.011, 3.856, 17.121], [8.769, 5.86, 16.194], [2.813, 2.46, 23.157], [8.406, 4.258, 16.594], [-0.413, 3.891, 19.507], [8.679, 8.106, 12.924], [-0.717, 5.148, 23.375], [0.957, 1.588, 18.611], [4.455, 7.976, 21.132], [4.8, 6.849, 14.896], [6.678, 7.518, 20.141], [9.25, 6.712, 17.593], [1.013, 3.27, 18.688], [8.831, 9.647, 14.086], [4.127, 5.601, 21.16], [2.841, 7.733, 23.162], [8.09, 10.058, 21.406], [1.092, 10.458, 21.439], [1.099, 9.41, 17.02], [5.209, 6.563, 19.84]]}, "run_times": ["melt and quench of 2 cells with the learned potential PET-MAD, 64 runs (175 atoms): 2,248 to 10,662 s each on 4 vCPUs (AMD EPYC, Intel Xeon).", "r²SCAN relaxation, 127 runs (175 atoms): 218 to 2,602 s each on 16 vCPUs (AMD EPYC, Intel Xeon).", "HSE06 single point, 2 runs (175 atoms): 895 to 1,028 s each on 16 vCPUs (AMD EPYC)."]}